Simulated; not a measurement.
{"formula": "CuBe2GaSe4", "space_group": "I-42m", "property": "Bader charges", "method": {"name": "r²SCAN, with Bader's analysis of the density", "program": "our DFT code", "known_error": "In our tests on over 100 crystals, our DFT code's and VASP's mean charges of an element differed by 0.01 e in the median, and by about 0.3 e at most, in perchlorates, where our DFT code's match a calculation with all the electrons."}, "notes": ["A Bader charge is not an oxidation state: in a salt it's usually smaller, and in an alloy it also counts how the atoms share the space.", "Our own script averages the atoms' charges, and gives any maximum of the density on a bond between two like atoms of a non-metal or metalloid to those atoms.", "The remaining notes are on the crystal's structure and ground state.", "r²SCAN puts Cu's and Ag's filled d levels too high, so such a compound's gap is typically 0.6 to 1.1 eV too narrow, and can close."], "structure": {"cell": {"a": 5.37, "c": 10.769}, "sites": [["Cu", "2a", 0, 0, 0], ["Be", "4d", 0, 0.5, 0.25], ["Ga", "2b", 0, 0, 0.5], ["Se", "8i", 0.248, 0.248, 0.1355]], "relaxed_in": "r²SCAN", "starting_structure": "a calculated one, made by putting other elements into a structure from the Materials Project or the Crystallography Open Database and relaxing it with the learned potential PET-OMat"}, "values": {"mean_charges_e": {"Cu": 0.39, "Be": 1.63, "Ga": 1.09, "Se": -1.19}, "mean_basin_volumes_Å3": {"Cu": 14.8, "Be": 2.5, "Ga": 14.1, "Se": 30.4}}, "ground_state": {"method": "r²SCAN", "program": "our DFT code", "energy_above_hull_meV_per_atom": 26, "magnetic_order": "none"}, "run_times": {"this_property": ["Our DFT code, r²SCAN single point with Bader charges (8 atoms, 245 k-points): 14 s on 4 vCPUs (AMD EPYC)."]}}